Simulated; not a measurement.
{"subject": "Diffusion of one Al adatom at a B step (with a triangular microfacet) of Zn(0001)", "series": ["Adatoms at a B step (with a triangular microfacet) of Zn(0001), in which the adatom changes", "Al adatoms at a B step (with a triangular microfacet) of metals' close-packed faces, in which the substrate's metal changes"], "substrate": "The cell has Zn₁₀₈ and one adatom, in 7.78 × 18.63 Å at 90°, and is 25.9 Å high. It was cut from the hcp crystal (a = 2.594 Å in r²SCAN+rVV10, and r²SCAN+rVV10's c/a of 1.881), with close-packed rows along x, and its lowest 54 atoms are held. The slab is the vicinal (1 0 -1 8) face, whose straight steps have no kinks and lie only four or five rows apart. The clean slab was relaxed in each semilocal method, also from one random shake, which found nothing lower by over 0.02 eV. No other reconstruction was tried, whatever the real face does.", "method": {"r²SCAN+rVV10": "Plane-wave PAW in the DFT code, with a cutoff of 450 eV (the middle of a smooth one), 4 × 2 k-points shifted off Γ, Gaussian smearing of 0.15 eV extrapolated to zero, and a dipole correction. Sites and saddles were run without spin, unless a test of each found a lower magnetic state. Each site and saddle is converged to 0.03 eV/Å on DFT's own forces, and each saddle's DFT curvature along its path is negative or nearly zero, unless a doubt says otherwise. Forces had an SCF tolerance of 1e-6 eV an atom, which is looser than the default. Each energy had the default, and the program's search for lower electronic states.", "PBEsol": "Converged in the same way at its own lattice constant (+0.1%), with a cutoff of 420 eV. r²SCAN+rVV10's points didn't give its barriers, so it had a search of its own, from those paths.", "RPBE": "Converged in the same way at its own lattice constant (+3.2%), with a cutoff of 420 eV. r²SCAN+rVV10's points didn't give its barriers, so it had a search of its own, from those paths.", "search": "The learned potential PET-MAD-S v1.6.0 and then PET-OMAD-S v1.0.0, corrected to this case's 56 r²SCAN+rVV10 points, proposed the structures. From 18 unlike places it found 3 sites and traced 3 paths between sites, and 2 exchanges with one surface atom, of which DFT followed the lowest if it came within about 0.6 eV of the hops. Every energy here is DFT's, but which sites a saddle joins, and the stability of each point in other directions, rest on that corrected potential.", "left_out": "The energies have no zero-point or thermal part, and no spin–orbit coupling. The cell is neutral, and the surface has no defects but those named."}, "known_errors": ["Against 5 measured barriers along steps, r²SCAN+rVV10's median error is 35% (0.27 eV), and against 10 measured Ehrlich–Schwoebel barriers it is 0.15 eV (120% of their mean size), with 0.68 eV the worst. PBEsol's are 39% and 136%, and RPBE's 30% and 98%. Always guessing the median measured value would err by 18% and 0.05 eV (44%), so both miss our marks. It was noticed afterwards that one measured descent probably counts from a trap at the step's brink. Counted so, r²SCAN+rVV10's median error falls to 0.10 eV (85%), which still misses. Real steps have kinks, at which descent can be easier. On flat faces, mostly of metals, r²SCAN+rVV10's barriers have a median error of 26% against 87 measurements, which misses our mark of 20%.", "Against 26 measured adsorption energies of metal atoms, nearly all on metals, r²SCAN+rVV10's median error is 26% (0.53 eV; always guessing the measured median gives 15%), and it binds too strongly in 21. That misses our mark of 10%.", "A harder search from other starts, begun on another potential, was made for 7 random cases of this sort (1 slower one had not ended, and may do worse). It changed none of 27 barriers by over 0.03 eV, and 1 more had a value in only one of the searches. Rearranged structures are only met by chance, and it met one over 0.1 eV below the usual search's lowest in none of those cases.", "In 4 random cases at steps, one more layer with a finer k-mesh and more vacuum changed barriers by a mean of 0.02 eV (4% of their mean size) and at most 0.05 eV, and adsorption energies by a mean of 0.01 eV (1% or less of their mean size) and at most 0.01 eV. It changed one case's Ehrlich–Schwoebel barriers by more, from +0.09 to -0.06 eV by a hop, and from -0.07 to -0.16 by exchange. Wider terraces weren't tried. "], "meanings": "An adsorption energy is from the clean slab and the free atom, and is negative where the atom binds. The terrace's hop runs along the step, between the first and second rows behind the edge's own. A barrier for descending counts from the lowest site at the brink, or from the terrace's if the brink has none. An Ehrlich–Schwoebel barrier is the descent's saddle less that of the terrace's hop. In an exchange the adatom takes the place of an atom of the edge, and pushes it out to the step's foot. Exchange on the terrace and along the foot isn't covered, though on some (100) faces it is the terrace's easier move.", "doubts": ["Some of these results are doubtful; see the notes after them."], "energies_eV": {"barrier for hopping along the step's foot": {"r²SCAN+rVV10": 0.207, "PBEsol": 0.199, "RPBE": 0.191}, "barrier for descending by a hop": {"r²SCAN+rVV10": 0.312, "PBEsol": 0.5, "RPBE": 0.493}, "barrier for descending by exchange": {"r²SCAN+rVV10": 0.001, "RPBE": 0.043}, "adsorption energy at the step's foot": {"r²SCAN+rVV10": -3.137, "PBEsol": -3.22, "RPBE": -2.49}, "adsorption energy in the rearranged structure": {"r²SCAN+rVV10": -3.304}}, "not_found": ["The barrier for hopping on the terrace isn't given in r²SCAN+rVV10, as r²SCAN+rVV10's lowest route has its top at the brink, between the edge's row and the first one behind it. That route's top lies 0.10 eV above the site.", "The barrier for hopping on the terrace isn't given in PBEsol, as PBEsol's lowest route runs below the site from which it starts, by 0.10 eV on the corrected potential, so the atom may be trapped on the way. That route's top lies 0.01 eV above the site.", "The barrier for hopping on the terrace isn't given in RPBE, as RPBE's lowest route has its top at the brink, between the edge's row and the first one behind it. That route's top lies 0.10 eV above the site.", "Nor is any Ehrlich–Schwoebel barrier given in r²SCAN+rVV10, PBEsol and RPBE, as those count from the terrace's saddle.", "PBEsol has no barrier for descending by exchange, as it didn't converge on a saddle at the top of the path."], "agreement_between_methods": ["The barrier for hopping along the step's foot spans 0.016 eV among these 3 methods, or 8% of their mean size.", "The adsorption energy at the step's foot spans 0.730 eV among these 3 methods, or 25% of their mean size.", "Of descent by a hop and descent by exchange, descent by exchange is lower in r²SCAN+rVV10 and RPBE.", "They agree on the sign of each energy that more than one of them gives."], "rates_per_second": {"about": "At 25, 100, 250 and 400 °C, for crossing one copy of that saddle from the site that its barrier counts from, by transition-state theory with no tunnelling or recrossing. Every method takes r²SCAN+rVV10's prefactors, which treat the adatom alone, on a held slab, as a quantum harmonic oscillator. The prefactors haven't been checked against measurements, and an error of 0.1 eV in a barrier changes a rate 49-fold at 25 °C and 5.6-fold at 400 °C.", "hopping along the step's foot": {"prefactor": "4.1e12, 4.1e12, 4.0e12, 4.0e12 (from vibrations of 3.7, 5.3 and 7.4 THz at the site, and 5.0 and 7.4 THz across the saddle)", "r²SCAN+rVV10": "1.3e9, 6.5e9, 4.1e10, 1.1e11", "PBEsol": "1.8e9, 8.3e9, 4.9e10, 1.3e11", "RPBE": "2.4e9, 1.1e10, 5.8e10, 1.5e11", "fastest_over_slowest": "1.9, 1.6, 1.4, 1.3"}, "descending by a hop": {"prefactor": "3.7e12, 3.6e12, 3.6e12, 3.6e12 (from vibrations of 2.5, 4.1 and 6.4 THz at the site, and 3.0 and 6.0 THz across the saddle)", "r²SCAN+rVV10": "1.9e7, 2.2e8, 3.6e9, 1.7e10", "PBEsol": "1.3e4, 6.4e5, 5.5e7, 6.5e8", "RPBE": "1.7e4, 8.0e5, 6.4e7, 7.3e8", "fastest_over_slowest": "1.5e3, 3.5e2, 65, 26"}, "descending by exchange": {"prefactor": "4.1e12, 4.1e12, 4.0e12, 4.0e12 (assumed to be that for hopping along the step's foot, so these rates may be tenfold off or more)", "note": "The barrier is under 3 kT from 25 °C in r²SCAN+rVV10 and RPBE. The motion is then no longer by separate hops, and the rate is only a scale.", "r²SCAN+rVV10": "3.9e12, 3.9e12, 3.9e12, 3.9e12", "RPBE": "7.7e11, 1.1e12, 1.6e12, 1.9e12", "fastest_over_slowest": "5.1, 3.7, 2.5, 2.1"}}, "sites_and_saddles_in_r²SCAN+rVV10": {"terrace site": {"nearest_neighbours_A": "1 Zn at 2.50, 2 Zn at 2.69, 1 Zn at 2.80, 1 Zn at 2.81, 1 Zn at 2.84, 1 Zn at 2.85", "distance_beyond_the_edge's_row_A": -2.51, "height_over_the_edge's_row_A": 1.94, "most_displaced_atom_of_the_slab": "Zn, by 1.06 Å, with its neighbours 1 Zn at 2.51, 2 Zn at 2.54, 1 Zn at 2.56, 1 Zn at 2.65, 1 Al at 2.69 Å", "adatom's_Bader_charge_e": 0.59, "adatom's_Hirshfeld_moment_muB": 0.0, "change_in_the_work_function_eV": 0.02, "atoms_around_the_adatom_A": "Al 0.00 0.00 0.00; Zn -0.03 0.73 -2.39; Zn 2.57 0.22 -0.76; Zn -2.57 0.22 -0.76; Zn -1.29 -1.61 -1.90; Zn 1.28 -1.59 -1.93; Zn 1.28 2.41 -0.78; Zn -1.30 2.42 -0.77"}, "saddle on the terrace, whose barrier isn't given": {"energy_over_the_terrace_site_eV": 0.099, "nearest_neighbours_A": "1 Zn at 2.53, 2 Zn at 2.73, 2 Zn at 2.93", "distance_beyond_the_edge's_row_A": -1.77, "height_over_the_edge's_row_A": 2.04, "most_displaced_atom_of_the_slab": "Zn, by 0.56 Å", "adatom's_Bader_charge_e": 0.47, "adatom's_Hirshfeld_moment_muB": 0.0, "change_in_the_work_function_eV": 0.09, "adatom's_rough_share_of_the_motion_along_the_path": 0.46, "atoms_around_the_adatom_A": "Al 0.00 0.00 0.00; Zn 0.00 0.03 -2.53; Zn 1.29 2.05 -1.26; Zn -1.29 2.05 -1.26; Zn -2.53 -0.18 -1.47; Zn 2.54 -0.18 -1.47; Zn -1.30 -2.19 -2.42; Zn 1.30 -2.18 -2.42"}, "site at the brink": {"energy_over_the_terrace_site_eV": 0.017, "nearest_neighbours_A": "1 Zn at 2.52, 1 Zn at 2.63, 1 Zn at 2.81, 1 Zn at 2.87", "distance_beyond_the_edge's_row_A": -0.86, "height_over_the_edge's_row_A": 2.06, "most_displaced_atom_of_the_slab": "Zn, by 0.32 Å", "adatom's_Bader_charge_e": 0.49, "adatom's_Hirshfeld_moment_muB": 0.0, "change_in_the_work_function_eV": 0.12, "atoms_around_the_adatom_A": "Al 0.00 0.00 0.00; Zn 0.59 1.69 -1.77; Zn -0.79 -0.88 -2.34; Zn 1.78 -0.84 -2.01; Zn -1.98 1.31 -1.61; Zn 3.14 1.33 -1.67; Zn -3.38 -0.84 -2.18; Zn 0.53 -3.00 -2.76"}, "saddle of the descent by a hop": {"energy_over_the_terrace_site_eV": 0.329, "nearest_neighbours_A": "1 Zn at 2.55, 1 Zn at 2.58", "distance_beyond_the_edge's_row_A": 1.07, "height_over_the_edge's_row_A": 1.86, "most_displaced_atom_of_the_slab": "Zn, by 0.09 Å", "adatom's_Bader_charge_e": 0.51, "adatom's_Hirshfeld_moment_muB": 0.0, "change_in_the_work_function_eV": -0.05, "adatom's_rough_share_of_the_motion_along_the_path": 0.7, "atoms_around_the_adatom_A": "Al 0.00 0.00 0.00; Zn -1.27 -0.54 -2.14; Zn 1.43 -0.54 -2.09; Zn 0.08 -2.72 -2.58; Zn 0.09 0.83 -3.92; Zn -3.81 -0.54 -2.04"}, "saddle of the descent by exchange": {"energy_over_the_terrace_site_eV": 0.017, "nearest_neighbours_A": "1 Zn at 2.50, 1 Zn at 2.62, 1 Zn at 2.78, 1 Zn at 2.88", "distance_beyond_the_edge's_row_A": -0.82, "height_over_the_edge's_row_A": 2.02, "most_displaced_atom_of_the_slab": "Zn, by 0.40 Å", "adatom's_Bader_charge_e": 0.5, "adatom's_Hirshfeld_moment_muB": 0.0, "change_in_the_work_function_eV": 0.13, "adatom's_rough_share_of_the_motion_along_the_path": 0.44, "atoms_around_the_adatom_A": "Al 0.00 0.00 0.00; Zn -0.51 1.72 -1.75; Zn 0.87 -0.94 -2.29; Zn -1.70 -0.89 -2.00; Zn 2.05 1.26 -1.59; Zn -3.05 1.28 -1.64; Zn -0.45 -3.05 -2.74; Zn 3.46 -0.88 -2.16"}, "site at the step's foot": {"nearest_neighbours_A": "1 Zn at 2.58, 1 Zn at 2.59, 1 Zn at 2.62, 1 Zn at 2.63, 1 Zn at 2.68", "distance_beyond_the_edge's_row_A": 2.14, "height_over_the_edge's_row_A": -0.21, "most_displaced_atom_of_the_slab": "Zn, by 0.38 Å", "adatom's_Bader_charge_e": 0.63, "adatom's_Hirshfeld_moment_muB": 0.0, "change_in_the_work_function_eV": -0.02, "atoms_around_the_adatom_A": "Al 0.00 0.00 0.00; Zn 1.30 -2.22 -0.27; Zn -1.33 -2.20 -0.28; Zn 1.29 1.47 -1.74; Zn -1.34 1.47 -1.72; Zn -0.02 -0.75 -2.57; Zn 2.55 -0.74 -2.02; Zn -2.60 -0.74 -2.04; Zn -0.02 3.59 -1.16"}, "saddle along the step's foot": {"energy_over_the_terrace_site_eV": -0.379, "nearest_neighbours_A": "1 Zn at 2.46, 1 Zn at 2.50, 2 Zn at 2.92", "distance_beyond_the_edge's_row_A": 2.32, "height_over_the_edge's_row_A": -0.08, "most_displaced_atom_of_the_slab": "Zn, by 0.22 Å", "adatom's_Bader_charge_e": 0.68, "adatom's_Hirshfeld_moment_muB": 0.0, "change_in_the_work_function_eV": 0.0, "adatom's_rough_share_of_the_motion_along_the_path": 0.85, "atoms_around_the_adatom_A": "Al 0.00 0.00 0.00; Zn 0.00 -2.42 -0.45; Zn 0.00 1.39 -2.08; Zn -1.30 -0.89 -2.46; Zn 1.30 -0.89 -2.46; Zn -2.59 1.28 -1.87; Zn 2.59 1.28 -1.87; Zn -2.59 -2.23 -0.53; Zn 2.59 -2.23 -0.53; Zn -1.31 3.43 -1.32; Zn 1.31 3.43 -1.32"}, "rearranged structure": {"energy_over_the_terrace_site_eV": -0.754, "nearest_neighbours_A": "1 Zn at 2.57, 1 Zn at 2.61, 1 Zn at 2.64, 1 Zn at 2.65, 2 Zn at 2.69, 1 Zn at 2.79, 1 Zn at 2.94", "distance_beyond_the_edge's_row_A": 0.05, "height_over_the_edge's_row_A": 0.01, "most_displaced_atom_of_the_slab": "Zn, by 2.65 Å, with its neighbours 1 Zn at 2.46, 1 Zn at 2.49, 1 Zn at 2.58, 1 Al at 2.61, 1 Zn at 2.63 Å", "adatom's_Bader_charge_e": 0.89, "adatom's_Hirshfeld_moment_muB": 0.0, "change_in_the_work_function_eV": -0.08, "atoms_around_the_adatom_A": "Al 0.00 0.00 0.00; Zn 2.57 -0.08 0.01; Zn -1.62 2.04 0.15; Zn -1.30 -2.24 -0.53; Zn 1.29 -2.25 -0.52; Zn -2.68 -0.18 0.15; Zn 1.35 1.35 -1.89; Zn 0.04 -0.89 -2.64; Zn -1.26 1.33 -2.30; Zn 0.01 3.49 -1.32; Zn -2.60 -0.86 -2.63; Zn 2.62 -0.87 -2.64"}}, "clean_surface": {"work_function_eV": {"r²SCAN+rVV10": 4.28, "PBEsol": 4.26, "RPBE": 3.95}}, "free_atom": {"moment_muB": {"r²SCAN+rVV10": 1.0, "PBEsol": 1.0, "RPBE": 1.0}}, "notes_on_the_results": {"doubts": ["The search met a structure in which the atom has gone beneath the surface, or displaced or reacted with its atoms, and which is 0.17 eV lower in r²SCAN+rVV10, 0.15 eV lower in PBEsol and 0.15 eV lower in RPBE. So any barriers are those of a metastable adatom. In r²SCAN+rVV10 that structure is the exchange's end.", "At the saddle on the terrace an atom far from the adatom has moved by 0.4 Å, so its energy probably depends on the cell's size.", "At the saddle of the descent by a hop the curvature along the estimated path is +0.21 eV/Å² in r²SCAN+rVV10, so it may be a shallow dip beside a slightly higher saddle."]}, "run_times": ["r²SCAN+rVV10 relaxation of a bulk metal in the DFT code (2 atoms): 10 s on 8 vCPUs (AMD EPYC).", "r²SCAN+rVV10 relaxation of a clean slab (108 atoms): 412 s on 16 vCPUs (AMD EPYC).", "search for sites and paths on the learned potential PET-MAD-S v1.6.0 (109 atoms): 625 s on 8 vCPUs (AMD EPYC).", "r²SCAN+rVV10 single points that steer the search in the DFT code, 7 runs (109 atoms): 44 to 232 s each on 16 vCPUs (AMD EPYC).", "search for sites and paths on the learned potential PET-OMAD-S v1.0.0, corrected to the DFT points so far, 28 runs (109 atoms): 178 to 1,104 s each on 8 vCPUs (AMD EPYC, Intel Xeon).", "r²SCAN+rVV10 points that settle a minimum, and its search for lower states, in the DFT code, 4 runs (109 atoms): 273 to 309 s each on 16 vCPUs (AMD EPYC).", "r²SCAN+rVV10 points that settle a saddle, and its search for lower states, in the DFT code, 6 runs (109 atoms): 327 to 680 s each on 16 vCPUs (AMD EPYC).", "r²SCAN+rVV10 single point of a clean slab, with the search for lower states, in the DFT code (108 atoms): 334 s on 16 vCPUs (AMD EPYC).", "r²SCAN+rVV10 states of a free atom in the DFT code (1 atoms): 222 s on 8 vCPUs (AMD EPYC).", "r²SCAN+rVV10 single points for the adatom's vibrations in the DFT code, 4 runs (109 atoms): 248 to 440 s each on 16 vCPUs (AMD EPYC).", "PBEsol relaxation of a bulk metal in the DFT code (2 atoms): 8 s on 8 vCPUs (AMD EPYC).", "PBEsol relaxation of a clean slab, 2 runs (108 atoms): 30 to 215 s each on 16 vCPUs (AMD EPYC).", "PBEsol single point of a clean slab, with the search for lower states, in the DFT code (108 atoms): 244 s on 16 vCPUs (AMD EPYC).", "PBEsol states of a free atom in the DFT code (1 atoms): 65 s on 8 vCPUs (AMD EPYC).", "PBEsol points that settle a minimum, and its search for lower states, in the DFT code, 4 runs (109 atoms): 167 to 302 s each on 16 vCPUs (AMD EPYC).", "PBEsol points that settle a saddle, and its search for lower states, in the DFT code, 9 runs (109 atoms): 96 to 325 s each on 16 vCPUs (AMD EPYC).", "PBEsol single points that steer the search in the DFT code, 3 runs (109 atoms): 38 to 190 s each on 16 vCPUs (AMD EPYC).", "PBEsol points that settle a saddle, and its search for lower states, in the DFT code, 6 runs (109 atoms): 38 to 104 s each on one H100.", "RPBE relaxation of a bulk metal in the DFT code (2 atoms): 8 s on 8 vCPUs (AMD EPYC).", "RPBE relaxation of a clean slab, 2 runs (108 atoms): 67 to 287 s each on 16 vCPUs (AMD EPYC).", "RPBE single point of a clean slab, with the search for lower states, in the DFT code (108 atoms): 259 s on 16 vCPUs (AMD EPYC).", "RPBE states of a free atom in the DFT code (1 atoms): 41 s on 8 vCPUs (AMD EPYC).", "RPBE points that settle a minimum, and its search for lower states, in the DFT code, 4 runs (109 atoms): 285 to 355 s each on 16 vCPUs (AMD EPYC).", "RPBE points that settle a saddle, and its search for lower states, in the DFT code, 6 runs (109 atoms): 137 to 651 s each on 16 vCPUs (AMD EPYC).", "RPBE single points that steer the search in the DFT code, 2 runs (109 atoms): 158 to 188 s each on 16 vCPUs (AMD EPYC).", "PBEsol single points that steer the search in the DFT code, 3 runs (109 atoms): 14 to 16 s each on one H100.", "PBEsol points that settle a minimum, and its search for lower states, in the DFT code (109 atoms): 21 s on one H100.", "RPBE single points that steer the search in the DFT code, 3 runs (109 atoms): 11 to 35 s each on one H100.", "RPBE points that settle a saddle, and its search for lower states, in the DFT code (109 atoms): 32 s on one H100.", "RPBE points that settle a minimum, and its search for lower states, in the DFT code, 2 runs (109 atoms): 34 to 38 s each on one H100."]}